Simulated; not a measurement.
{"formula": "Nb3ZnC2", "space_group": "P6_3/mmc", "property": "orbital make-up of the electronic states", "method": {"name": "r²SCAN, with Löwdin's projections of the states", "program": "our DFT code", "known_error": "In our tests on 61 crystals, our DFT code and VASP agreed within 0.05 eV on a centre and 1 point on a share nine times in ten, but another choice of orbitals often changes a share by 10 to 60% of itself, and typically moves a centre by 0.1 eV, or by 0.3 for an early metal's d and 0.7 for a metal's p."}, "notes": ["Our DFT code projects the states on free atoms' orbitals, made orthogonal by Löwdin's method, and our own script averages over energy, so counts and shares are approximate.", "A shell's centre is the mean energy of the middle 80% of its filled states, over all its element's atoms, and its marks are the means around their 10% and 90% points. Its count includes its share of the bonds, so a formally empty shell has one too.", "In our tests against measurement (in arXiv:1505.05245 and arXiv:2007.11150), r²SCAN put the d states of Zn and Cd 1.6 to 3.2 eV too high.", "Energies are from the Fermi level, and states are counted down to −17 eV. A shell may have gaps between its marks, so its centre is a mean and needn't be a level. Weight in a distant band can pull a mark far out, and the centre too.", "Densities of states are of both spins, and are converged to about 5%, except beside narrow peaks and in dips. Those at the Fermi level are averaged over about 0.1 eV, so beside a steep edge they take in its tail.", "The rest of the states lies in shells that aren't named, such as most elements' outer s, or in no orbital, as between the atoms. Most metals' empty p shells aren't projected on, so their neighbours' counts and shares take in part of that weight."], "structure": {"cell": {"a": 3.171, "c": 18.566}, "sites": [["Nb", "2a", 0, 0, 0], ["Nb", "4f", "1/3", "2/3", 0.1326], ["Zn", "2b", 0, 0, 0.25], ["C", "4f", "1/3", "2/3", 0.5722]], "relaxed_in": "r²SCAN", "starting_structure": "a calculated one from the Open Quantum Materials Database"}, "values": {"filled_shells": {"Nb 4d": {"electrons_per_atom": 4.1, "centre_eV": -3.39, "lower_mark_eV": null, "upper_mark_eV": -0.6}, "Zn 3d": {"electrons_per_atom": 9.9, "centre_eV": -6.77, "lower_mark_eV": -7.0, "upper_mark_eV": -6.5}, "C 2p": {"electrons_per_atom": 3.2, "centre_eV": -4.65, "lower_mark_eV": -6.2, "upper_mark_eV": -3.0}}, "states_at_the_fermi_level_per_eV_per_atom": 0.37, "mean_states_per_eV_per_atom_in_ranges_from_the_fermi_level": {"−1.5 to 0 eV": 0.52, "−0.3 to 0 eV": 0.46, "0 to 0.3 eV": 0.33, "0 to 1.5 eV": 0.44}, "shares_at_the_fermi_level_percent": {"Nb 4d": 84, "C 2p": 9, "Zn 3d": 1, "the rest": 6}, "states_at_the_fermi_level_per_eV_per_atom_of_its_element": {"Nb 4d": 0.62, "Zn 3d": 0.024, "C 2p": 0.095}}, "ground_state": {"method": "r²SCAN", "program": "our DFT code", "energy_above_hull_meV_per_atom": 74, "magnetic_order": "none"}, "notes_on_the_results": {"notes": ["Part of Nb 4d lies far down, among the s bands, which pull its lower mark down to −8.4 eV, so that isn't given as a value.", "Within 1.5 eV of the Fermi level the density of states, per eV and atom and averaged over about 0.1 eV, is highest (0.79) at −1.40 eV. It stays above half of that from −1.58 to −1.12 eV, which reaches beyond those 1.5 eV. Within 1.5 eV of the Fermi level it is lowest (0.31) at +0.90 eV."]}, "run_times": {"this_property": ["Our DFT code, r²SCAN single point with density of states (12 atoms, 507 k-points, 2,304-point k-mesh for the density of states): 11 s on 16 vCPUs (AMD EPYC)."]}}